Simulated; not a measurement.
{"formula": "RuIrP", "space_group": "F-43m", "property": "relaxed structure and formation energy", "method": {"name": "r²SCAN", "program": "dft", "known_error": "On compounds other than oxides and halides in our tests, it missed measured formation enthalpies by 0.06 eV per atom and volumes by 1.6% on average. Its competing phases and elements may have used any of our builds. Put on one zero, their energies agreed within 0.13 meV per atom in nine of ten, but about one magnetic run in fifty ended in another state."}, "notes": ["A learned potential took the relaxation's first steps, and DFT finished it. No distortion of lower symmetry was looked for, except any that an order of spins or orbitals brings, so the crystal may be unstable against one.", "The values with spin–orbit coupling rest on a further run, with no atom moved. All the others leave it out.", "The hull is built from a list of measured and predicted phases of these elements, in the same method. Most of those were relaxed by a learned potential and then loosely by DFT, which in a few left the potential's cell as it was.", "In our tests the cohesive energies of 22 transition metals missed by 0.4 eV per atom on average, and a compound carries its elements' errors in proportion.", "The states at the Fermi level are averaged over about 0.1 eV.", "The formation energy is relative to hcp Ru, fcc Ir and black P (measured enthalpies usually start from red P or else from white P, which lies higher).", "Our list of phases has no other structure of this formula, so none was compared."], "structure": {"cell": {"a": 5.528}, "sites": [["Ru", "4a", 0, 0, 0], ["Ir", "4b", 0.5, 0.5, 0.5], ["P", "4c", 0.25, 0.25, 0.25]], "relaxed_in": "r²SCAN", "before_relaxation": {"source": "a calculated one from the Alexandria database", "space_group": "F-43m", "cell": {"a": 5.573}, "sites": [["Ru", "4a", 0, 0, 0], ["Ir", "4b", 0.5, 0.5, 0.5], ["P", "4c", 0.25, 0.25, 0.25]]}}, "values": {"formation_energy_eV_per_atom": -0.434, "energy_above_hull_meV_per_atom": 50, "cohesive_energy_eV_per_atom": 6.04, "band_gap_eV": 0.0, "states_at_fermi_level_per_eV_per_atom": 0.81, "unenhanced_sommerfeld_coefficient_mJ_per_K2_per_mol_of_atoms": 1.91, "density_g_per_cm3": 12.75, "volume_Å3_per_atom": 14.08, "magnetic_order": "none", "formation_energy_with_spin_orbit_eV_per_atom": -0.424, "band_gap_with_spin_orbit_eV": 0.0, "states_at_fermi_level_with_spin_orbit_per_eV_per_atom": 0.82, "dimensions_of_bonding": 3, "is_polar": false, "nearest_neighbours_Å": {"Ir–P": 2.39, "Ru–P": 2.39}, "neighbours": {"Ru": "4 P at 2.39 Å and 6 Ir at 2.76 Å [RuP₄ tetrahedron]", "Ir": "4 P at 2.39 Å and 6 Ru at 2.76 Å [IrP₄ tetrahedron]", "P": "4 Ru at 2.39 Å and 4 Ir at 2.39 Å [PRu₄Ir₄ cube]"}, "shortest_distances_of_other_pairs_Å": {"Ru–Ru": 3.91, "Ir–Ir": 3.91}, "lowest_mixture_of_other_formulas": [{"formula": "Ru2IrP2", "space_group": "C2/c", "share_of_atoms": 0.625, "formation_energy_eV_per_atom": -0.572, "structure_is_from": "our own calculations"}, {"formula": "Ir2P", "space_group": "Fm-3m", "share_of_atoms": 0.25, "formation_energy_eV_per_atom": -0.475, "structure_is_from": "the Materials Project"}, {"formula": "Ru2Ir", "space_group": "Cmcm", "share_of_atoms": 0.125, "formation_energy_eV_per_atom": -0.057, "structure_is_from": "Alexandria"}], "energy_above_that_mixture_meV_per_atom": 50}, "notes_on_the_results": {"notes": ["Through its 4 P, Ru shares edges with 6 Ir, and corners with 12 Ru (Ru–P–Ru 109°) and 4 Ir. Through its 4 P, Ir shares edges with 6 Ru, and corners with 4 Ru and 12 Ir (Ir–P–Ir 109°).", "No lower state came from starting with parallel or opposed spins."]}, "run_times": {"relaxation_and_ground_state": ["The learned potential PET-MAD, first guess at the structure, which DFT may not use (3 atoms): 13 s on 4 vCPUs (AMD EPYC).", "r²SCAN single point, 13 runs: from 4 s (3 atoms, 9×9×9 k-mesh, light settings) to 14 s (6 atoms, 512 k-points, spin-polarised, light settings) on 4 vCPUs (AMD EPYC), summing to 1.9 min.", "r²SCAN relaxation, 2 runs (3 atoms, 4 steps): 9 s (1,024 k-points) and 12 s (17×17×17 k-mesh) on 4 vCPUs (AMD EPYC).", "r²SCAN single point with band energies (3 atoms, 1,024 k-points, bands at 177 k-points): 8 s on 4 vCPUs (AMD EPYC).", "r²SCAN single point with density of states (3 atoms, 15×15×15 k-mesh): 12 s on 4 vCPUs (AMD EPYC).", "r²SCAN+SOC single point with density of states (3 atoms, 15×15×15 k-mesh): 10 s on 16 vCPUs (AMD EPYC).", "Together these used 14 vCPU-minutes."]}}